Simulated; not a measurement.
{"material": "amorphous Ge₄₂Si₂₂Te₃₆", "nominal_atomic_percent": {"Ge": 42.0, "Si": 22.0, "Te": 36.0}, "how_its_cells_were_made": "A learned potential (a NEP) cooled 6 melts of about 100 atoms (starting temperature 1200 K) at 0.7 K/ps, under 0.3 GPa, and another, PET-MAD, annealed them. VASP, in r²SCAN+rVV10 without spin, then relaxed each glass's atoms and volume at 0 K. The melts were cooled under a load, which was chosen to bring six trial glasses near their measured densities. So fast a quench leaves more disorder than a real glass has, and the composition may really crystallise or unmix.", "cell": "Number 1 of 6. One cell's values scatter about the glass's.", "atoms_in_the_cell": {"Ge": 42, "Si": 22, "Te": 36}, "structure": {"method": "A learned potential's quench, last relaxed in r²SCAN+rVV10 by our DFT code.", "cubic_cell_side_angstrom": 14.085, "positions_angstrom": {"Ge": [[8.49, 11.38, 11.32], [1.31, 8.07, 8.68], [6.85, 8.12, 13.52], [10.87, 10.56, 11.6], [2.94, 6.2, 9.81], [10.61, 9.97, 3.16], [6.85, 4.26, 3.38], [7.29, 7.64, 9.87], [10.04, 3.34, 9.52], [12.01, 9.64, 9.53], [4.15, 4.04, 10.45], [7.32, 13.12, 12.68], [0.09, 10.31, 8.42], [12.8, 6.94, 5.07], [11.1, 6.06, 1.3], [1.17, 4.48, 5.92], [7.26, 13.25, 4.35], [13.8, 1.82, 0.12], [12.08, 3.04, 3.9], [5.01, 7.19, 8.72], [5.39, 6.27, 0.18], [7.94, 9.12, 7.9], [2.14, 13.08, 13.52], [3.2, 6.0, 3.45], [7.27, 9.52, 1.4], [12.22, 6.21, 7.84], [0.23, 12.02, 2.47], [1.83, 12.71, 4.7], [7.75, 4.88, 5.74], [7.03, 2.5, 6.14], [10.04, 1.82, 2.97], [3.62, 3.81, 6.47], [0.46, 0.09, 8.53], [8.75, 12.79, 0.67], [9.48, 10.46, 0.98], [2.97, 0.44, 8.26], [7.02, 9.3, 5.48], [7.18, 7.99, 3.34], [3.65, 0.02, 5.88], [5.6, 6.23, 2.64], [4.29, 2.54, 8.54], [12.43, 12.31, 12.57]], "Si": [[6.3, 13.38, 8.29], [10.7, 1.28, 12.15], [11.08, 2.24, 7.61], [7.94, 2.34, 10.22], [4.98, 10.52, 5.96], [5.9, 4.14, 13.34], [6.62, 1.64, 8.36], [8.36, 1.2, 12.26], [4.79, 2.09, 5.22], [8.6, 1.13, 4.87], [11.98, 0.24, 13.8], [6.78, 13.1, 2.0], [5.89, 1.11, 1.3], [5.14, 2.57, 2.99], [13.7, 13.28, 10.69], [3.81, 3.3, 12.72], [13.4, 1.98, 7.53], [10.58, 9.02, 13.43], [10.58, 14.06, 1.51], [3.07, 6.64, 13.71], [5.61, 12.79, 6.11], [7.33, 2.4, 14.08]], "Te": [[9.12, 6.99, 12.95], [9.74, 7.35, 3.56], [13.14, 7.33, 10.22], [6.3, 9.71, 11.42], [1.0, 1.0, 11.91], [6.78, 4.56, 10.92], [1.27, 7.26, 6.05], [1.64, 4.62, 13.06], [11.85, 12.81, 3.3], [3.08, 8.14, 11.7], [5.19, 5.97, 6.31], [8.32, 11.78, 8.69], [10.16, 0.15, 6.59], [1.37, 0.32, 1.73], [10.55, 9.02, 7.39], [9.67, 5.79, 8.82], [3.15, 3.68, 1.97], [11.1, 14.07, 9.99], [4.03, 9.61, 8.14], [3.04, 10.41, 4.39], [4.47, 0.86, 13.22], [12.65, 8.0, 0.32], [12.99, 9.51, 4.16], [0.2, 4.15, 8.49], [13.31, 5.11, 2.74], [10.84, 4.15, 5.88], [13.95, 1.56, 5.06], [11.49, 3.63, 11.69], [1.25, 11.26, 10.54], [8.86, 11.19, 4.95], [5.28, 11.2, 1.35], [2.12, 7.75, 1.66], [0.15, 11.01, 13.94], [4.35, 12.9, 9.82], [13.85, 12.35, 6.74], [8.84, 3.8, 1.6]]}}, "density": {"method": "The volume that VASP's r²SCAN+rVV10 gave after the learned potential's quench.", "known_error": "It was about 4% under the measured density in 32 chalcogenide glasses and films.", "g_per_cm3": 4.91}, "thermal_conductivity": {"method": "Calculated by the harmonic theory of Allen and Feldman, in r²SCAN+rVV10 without spin, by our plane-wave PAW DFT code. That relaxed the cell's atoms again at its volume, to 0.003 eV/Å, and found its force constants by perturbation theory, at 300 eV and Γ. They were interpolated to 4×4×4 wavevectors. The long-ranged forces of the Born charges are left out in this cell, where the filled and empty levels at that k-point, which may be a defect's, lie within 0.5 eV, and the levels there are smeared by 0.05 eV. A mode's diffusivity sums its couplings to the others by the heat flux, and we gave that sum's delta function a Gaussian's standard deviation of 0.46 meV, which is four spacings of the lower half of the modes. The modes have Bose–Einstein statistics, and the structure is frozen at every temperature. Anharmonicity, the long free paths of sound waves, any electrons' heat and a film's interfaces are left out.", "known_error": "It usually reads low, and it failed its check on changes. For about 35 chalcogenide glasses and films at room temperature, it gave a median of about 0.75 of the measured value, and 0.6 to 1.15 for eight in ten. Most bulk selenides read about 0.7, as did Ge₂Sb₂Te₅, the best-measured film, while one laboratory's films and two Te-rich glasses mostly read high. It followed the changes among bulk Ge–Ga–Se glasses, but among like tellurides it did worse than assuming none. Other temperatures are unchecked, and many such glasses soften or crystallise below 600 K.", "at_300_k_w_per_m_k": 0.184, "along_x_y_and_z_at_300_k_w_per_m_k": [0.166, 0.192, 0.194], "by_temperature_w_per_m_k": {"100 K": 0.162, "150 K": 0.174, "200 K": 0.18, "250 K": 0.182, "300 K": 0.184, "400 K": 0.185, "500 K": 0.186, "600 K": 0.187}}, "run_times": ["r²SCAN+rVV10 relaxation, perturbation theory and Allen–Feldman sums in our DFT code (100 atoms): 760 s on 16 vCPUs (AMD EPYC)."]}